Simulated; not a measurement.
{"formula": "GaSn4Sb5", "space_group": "R3m", "property": "Mössbauer parameters", "of": {"nucleus": "119Sn"}, "method": {"name": "r²SCAN+rVV10", "program": "dft", "known_error": "In our tests its isomer shifts missed 27 measured ones by 0.12 mm/s on average, and its splittings were typically a quarter off, and too large for tin(II)."}, "notes": ["The parameters are for atoms at rest. Velocities are for the γ ray of 23.87 keV. The splitting has the sign of eQVzz, for the excited level's tabulated quadrupole moment Q of −132 mb (Stone, IAEA, INDC(NDS)-0833, 2021). A site's number counts its element's sites in the structure's order.", "The isomer shift is against CaSnO₃ or SnO₂, from the density at the nucleus by a straight line that is fitted to the measured shifts of 27 sites. How well it ranks similar crystals hasn't been tested.", "Spin–orbit coupling is left out, which can move the gradients at and beside Sn and Sb. In our tests it moved some heavy elements' by next to nothing, and Bi's in Bi₂Se₃ by over half.", "The remaining notes are on the crystal's structure and ground state.", "With spin–orbit coupling a gap in r²SCAN+rVV10 is usually too narrow, so it needn't be nearer the real one than the gap without."], "caution": "The crystal's structure or ground state is in some doubt; see the notes after the results.", "values": {"sites": {"Sn1": {"isomer_shift_mm_per_s": 1.98, "quadrupole_splitting_mm_per_s": -0.17, "Vzz_1e21_V_per_m2": 2.11, "asymmetry": 0, "Vzz_axis": "along c (towards a neighbouring Sb)"}, "Sn2": {"isomer_shift_mm_per_s": 1.96, "quadrupole_splitting_mm_per_s": -0.1, "Vzz_1e21_V_per_m2": 1.23, "asymmetry": 0, "Vzz_axis": "along c (towards a neighbouring Sb)"}, "Sn3": {"isomer_shift_mm_per_s": 2.85, "quadrupole_splitting_mm_per_s": 0.75, "Vzz_1e21_V_per_m2": -9.05, "asymmetry": 0, "Vzz_axis": "along c"}, "Sn4": {"isomer_shift_mm_per_s": 2.84, "quadrupole_splitting_mm_per_s": 0.74, "Vzz_1e21_V_per_m2": -8.89, "asymmetry": 0, "Vzz_axis": "along c"}}, "mean_isomer_shift_mm_per_s": 2.41}, "structure": {"cell": {"a": 4.349, "c": 68.776}, "sites": [["Ga", "3a", 0, 0, 0], ["Sn", "3a", 0, 0, 0.1952], ["Sn", "3a", 0, 0, 0.3871], ["Sn", "3a", 0, 0, 0.608], ["Sn", "3a", 0, 0, 0.8004], ["Sb", "3a", 0, 0, 0.1543], ["Sb", "3a", 0, 0, 0.3461], ["Sb", "3a", 0, 0, 0.5477], ["Sb", "3a", 0, 0, 0.7397], ["Sb", "3a", 0, 0, 0.962]], "relaxed_in": "r²SCAN+rVV10", "starting_structure": "a calculated one from the Alexandria database"}, "ground_state": {"method": "r²SCAN+rVV10", "program": "dft", "energy_above_hull_meV_per_atom": 125, "magnetic_order": "none"}, "notes_on_the_results": {"notes": ["By Löwdin's projections, Sn1's valence shell holds 1.41 s and 2.47 p electrons, of which the p orbital along the axis of Vzz holds 0.81 electrons, and the two across it 0.83 each on average; Sn3's valence shell holds 1.73 s and 2.29 p electrons, of which the p orbital along the axis of Vzz holds 0.93 electrons, and the two across it 0.68 each on average; Sn4's valence shell holds 1.73 s and 2.29 p electrons, of which the p orbital along the axis of Vzz holds 0.93 electrons, and the two across it 0.68 each on average. These counts move charge from anions to cations, so they compare only between sites with like neighbours, and to about 0.03 electron. In our tests such counts followed large changes of a gradient, but not always those of about 10%. In a few test crystals an s electron was worth about +3.6 mm/s of shift, and a p electron −0.4.", "The remaining notes are on the crystal's structure and ground state.", "In r²SCAN+rVV10, a gap as narrow as this crystal's is often half the real one, or less."]}, "run_times": {"this_property": ["r²SCAN+rVV10 single point with electric field gradients (10 atoms, 169 k-points): 62 s on 4 vCPUs (Intel Xeon).", "r²SCAN+rVV10 single point (10 atoms, 169 k-points): 76 s on 4 vCPUs (Intel Xeon).", "Together these used 9.2 vCPU-minutes."]}}